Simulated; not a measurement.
{"formula": "SmTbEr2N4", "space_group": "P2/m", "property": "refractive index and optical absorption", "method": {"name": "r²SCAN by independent particles, moved to HSE06's gap, without excitons, local fields, phonons or spin–orbit coupling", "program": "our DFT code", "known_error": "We have no test with 4f electrons held in the core, and in our tests on 54 other crystals with direct gaps over 1.2 eV, it missed the refractive index measured below the gap by 3% on average."}, "notes": ["The onsets share the error of HSE06's gap. In our tests on six semiconductors with 4f electrons in the core, HSE06's gap was narrower than the measured one, mostly an edge of absorption, by 0.35 eV on average and by up to 0.6.", "The remaining notes are on the crystal's structure and ground state.", "Sm, Tb and Er are calculated as trivalent, with their 4f electrons held in the core, so those moments and levels are left out. Their PAW files are pslibrary's, regenerated with an added f projector that was set by agreement with VASP.", "Sm's empty 4f level may really lie below the conduction band, and narrow the gap."], "caution": "The crystal's structure or ground state is in some doubt; see the notes after the results.", "values": {"refractive_index_at_long_wavelengths": 3.18, "electronic_permittivity": 10.1, "refractive_index_at_589_nm": 2.88, "refractive_index_at_589_nm_by_polarisation": {"nearly perpendicular to the ab plane": 2.87, "at 5° from a": 2.88, "along b": 2.88}, "birefringence_at_long_wavelengths": 0.017, "birefringence_at_589_nm": 0.012, "abbe_number": null, "onset_of_direct_absorption_at_1_per_μm_eV": 1.07, "onset_above_band_gap_eV": 0.29, "onset_of_direct_absorption_at_10_per_μm_eV": 1.24, "direct_absorption_at_589_nm_per_μm": 22, "efficiency_of_an_ideal_solar_cell_0.5_μm_thick_by_direct_absorption_percent": 21.4}, "structure": {"cell": {"a": 6.007, "b": 3.468, "c": 6.01, "beta": 109.46}, "sites": [["Sm", "1a", 0, 0, 0], ["Tb", "1e", 0.5, 0.5, 0], ["Er", "1f", 0, 0.5, 0.5], ["Er", "1g", 0.5, 0, 0.5], ["N", "2m", 0.2503, 0, 0.7436], ["N", "2n", 0.2553, 0.5, 0.2584]], "relaxed_in": "r²SCAN", "starting_structure": "a calculated one from the Alexandria database"}, "ground_state": {"method": "r²SCAN", "program": "our DFT code", "energy_above_hull_meV_per_atom": 16, "magnetic_order_without_4f_moments": "none"}, "notes_on_the_results": {"notes": ["Every transition is moved up by 0.48 eV, which makes the least direct gap 0.80 eV, as in HSE06. That is also its band gap, to within 0.02 eV.", "The transition across r²SCAN's least direct gap, at Γ, is weak: its Kane energy 2|p|²/m is 0.05 eV, as a mean over polarisations. That is summed over the 3 transitions within about 0.03 eV of the lowest. The first transition at that point whose mean Kane energy is 1 eV or more lies 0.37 eV higher.", "The polarisations' onsets lie close together: their spread, from where one reaches 1 per μm to where all do, is 0.02 eV.", "Up to 8 eV, the mean ε₂, smoothed by 0.1 eV, has a peak of 6.8 at 1.5 eV.", "Light of 589 nm lies above the direct gap, so the index there is the real part of a complex one, which we haven't tested and which can change fast with the wavelength. The mean index doesn't rise from 656 nm to 486, where it is 3.00 and 2.70, so it has no Abbe number.", "Sunlight (AM1.5G) offers 55.1 mA/cm² above the band gap of 0.79 eV, of which a film 500 nm thick on a mirror, with no reflection at its front, absorbs 46.3. With only the radiative loss of a perfect absorber with that gap, a film's efficiency would be 21.4%. That is as uncertain as the absorption near the edge.", "The shift exceeds the gap that it corrects, so the strength of the absorption near the edge is uncertain. The 4f electrons of Sm, Tb and Er are held in the core, so every transition from or to them is missing, and the real crystal can absorb light below these onsets.", "The remaining notes are on the crystal's structure and ground state.", "In r²SCAN, a gap as narrow as this crystal's is often half the real one, or less."]}, "run_times": {"this_property": ["Our DFT code, HSE06 single point with band energies (8 atoms, 128 k-points, bands at 1 k-point): 5.3 min on 16 vCPUs (Intel Xeon).", "Our DFT code, r²SCAN single point with independent-particle optics (8 atoms, 250 k-points, 78 bands, k·p interpolation between the k-points): 86 s on 4 vCPUs (Intel Xeon).", "Our DFT code, r²SCAN single point with independent-particle optics (8 atoms, 250 k-points, 1 k-point for the optics, 30 empty bands): 25 s on 4 vCPUs (Intel Xeon).", "Together these used 92 vCPU-minutes."]}}